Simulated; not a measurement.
{"formula": "IrAsP", "space_group": "P2_1/c", "property": "electric field gradients and quadrupole couplings", "method": {"name": "r²SCAN", "program": "dft", "known_error": "These runs use's own PAW data, which differ from the ground state's."}, "notes": ["The gradients are for atoms at rest. Vzz is the tensor's principal value of largest size. A coupling is the size of eQVzz/h, for the isotope's tabulated quadrupole moment Q (Stone, IAEA, INDC(NDS)-0833, 2021).", "Spin–orbit coupling is left out, which can move the gradients at and beside Ir. In our tests it moved some heavy elements' by next to nothing, and Bi's in Bi₂Se₃ by over half."], "caution": "Some of these results are doubtful; see the notes after them.", "structure": {"cell": {"a": 5.946, "b": 5.946, "c": 6.011, "beta": 111.64}, "sites": [["Ir", "4e", 0.2178, 0.0091, 0.2059], ["As", "4e", 0.3425, 0.6208, 0.1338], ["P", "4e", 0.1586, 0.1286, 0.8184]], "relaxed_in": "r²SCAN", "starting_structure": "a calculated one, made by putting other elements into a structure from the Materials Project or the Crystallography Open Database and relaxing it with the learned potential PET-OMat"}, "values": {"sites": {"Ir": {"Vzz_1e21_V_per_m2": 18.2, "asymmetry": 0.71, "Vzz_axis": "at 86° to its shortest bond (to P)", "isotope": "191Ir", "quadrupole_coupling_size_MHz": 359, "highest_NQR_line_MHz": 194}, "As": {"Vzz_1e21_V_per_m2": 8.1, "asymmetry": 0.82, "isotope": "75As", "quadrupole_coupling_size_MHz": 60.9, "highest_NQR_line_MHz": 33.7}, "P": {"Vzz_1e21_V_per_m2": -5.8, "asymmetry": 0.29}}}, "ground_state": {"method": "r²SCAN", "program": "dft", "energy_above_hull_meV_per_atom": 0, "magnetic_order": "none"}, "notes_on_the_results": {"notes": ["By Löwdin's projections in the DFT code, Ir's d orbitals hold 7.94 electrons, and dxy + dx²−y² − (dxz + dyz)/2 − dz² is +0.09, with z along the axis of Vzz. These counts move charge from anions to cations, so they compare only between sites with like neighbours, and to about 0.03 electron. A positive imbalance makes Vzz more positive, but uneven p orbitals, which aren't counted, often outweigh it.", "The gradient at Ir is less sure than the known error says.", "Where the asymmetry is near 1, Vzz's sign and axis say little.", "The remaining notes are on the crystal's structure and ground state.", "At its size, the gap in r²SCAN is typically 20 to 40% too narrow, by our tests, and can be under half the real one."]}, "run_times": {"this_property": ["r²SCAN single point with electric field gradients (12 atoms, 192 k-points): 28 s on 4 vCPUs (Intel Xeon).", "r²SCAN single point (12 atoms, 192 k-points): 18 s on 4 vCPUs (AMD EPYC).", "Together these used 3.1 vCPU-minutes."]}}